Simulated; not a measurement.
{"title": "The residual resistivity of amorphous Ti45Si30C25", "composition, at.%": {"Ti": 45.0, "Si": 30.0, "C": 25.0}, "series": ["The residual resistivity of amorphous Ti–Si–C with Ti:Si about 3:2", "The residual resistivity of amorphous Ti–Si–C with about 25 at.% C"], "method": "The Kubo–Greenwood formula, summed by our own script on the levels and velocities of plane-wave PAW DFT in VASP 6.6.1, in r²SCAN, PBEsol and LDA, all on structures that PBEsol relaxed at 520 eV on 2×2×2 k-points. Each method has one self-consistent run on each cell, on 8 other inequivalent k-points, at 400 eV, with a Gaussian smearing of 0.1 eV and the PBE PAW datasets C, Si and Ti_pv. The runs have no spin, and no moments were tried. A periodic cell conducts perfectly by itself, so each one's conductivity, as a mean over directions, was summed with an added scattering rate η of 0.1 to 0.5 eV (a Lorentzian's half width), and fitted to 1/(ρ + aη) + cη. The result is the cells' mean ρ, and the extrapolation is our own. The atoms are at rest, so it leaves out phonons, as well as grain boundaries, surfaces, spin–orbit coupling and localisation beyond the cell.", "structures found by": "Three glasses of 140 atoms in a cube were quenched on the learned potential PET-MAD-XS, which has no spin, with every mass set to 40 u. Each random packing was held at 4200 K for 4 ps, cooled to 1260 K at a fixed volume, in 20 ps, and then further at zero pressure. The learned potential PET-MAD relaxed its atoms, and PBEsol then relaxed those and its volume. That is a far faster quench than any real one, and a deposited film may be less dense, differently ordered, partly crystalline or of several phases.", "our tests": "We haven't tested the size of the glass's cell, or the speed of its quench.", "lab check": "This method missed its lab check on glasses. r²SCAN (or PBEsol, for one with moments) was off by a factor of 1.5 on average, where our limit for passing is 1.35, against the measured resistivities of 14 amorphous alloys of transition metals with Si, Al or N. It was too low for 12 of them, and sevenfold too low for the richest in Si. It also put two of Ti with Si in the wrong order, among three pairs that differ only in composition. All were of two elements, only one had N, and none had Cu, Ru, Rh, Ir, B, C, O or two transition metals.", "results": {"r²SCAN": {"the residual resistivity, in µΩ·cm": 206, "the same from each cell alone, µΩ·cm": [212, 202, 203], "the same from η of 0.2 to 0.6 eV, µΩ·cm": 205, "states at the Fermi level, per eV and atom": 0.48}, "PBEsol": {"the residual resistivity, in µΩ·cm": 200, "the same from each cell alone, µΩ·cm": [203, 198, 199], "the same from η of 0.2 to 0.6 eV, µΩ·cm": 199, "states at the Fermi level, per eV and atom": 0.52}, "LDA": {"the residual resistivity, in µΩ·cm": 200, "the same from each cell alone, µΩ·cm": [203, 199, 199], "the same from η of 0.2 to 0.6 eV, µΩ·cm": 199, "states at the Fermi level, per eV and atom": 0.53}}, "the methods' range, as % of their mean": 3, "each element's rough share of the states at the Fermi level within the atoms' spheres, in r²SCAN, %": {"Ti": 89, "Si": 6, "C": 5}, "the relaxed cells, in PBEsol": {"density, g/cm³": 4.28, "shortest and typical distance from an atom of the first element to the nearest of the second, Å": {"C–C": [1.35, 2.8], "C–Si": [1.83, 1.99], "C–Ti": [1.96, 2.06], "Si–Si": [2.29, 2.45], "Si–Ti": [2.38, 2.54], "Ti–Ti": [2.58, 2.83]}}, "the first cell": {"vectors, Å": [[12.128, 0.0, 0.0], [0.0, 12.128, 0.0], [0.0, 0.0, 12.128]], "atoms, Å": [["C", 7.56, 5.48, 2.38], ["C", 0.91, 10.91, 11.8], ["C", 7.15, 10.43, 11.29], ["C", 0.19, 6.03, 8.71], ["C", 8.25, 2.01, 1.33], ["C", 4.12, 0.08, 9.15], ["C", 12.03, 6.71, 2.71], ["C", 8.09, 5.26, 9.38], ["C", 2.89, 11.88, 3.06], ["C", 5.65, 0.89, 1.89], ["C", 2.93, 1.04, 3.71], ["C", 10.43, 4.26, 2.35], ["C", 11.75, 5.39, 5.66], ["C", 8.12, 11.18, 8.26], ["C", 9.12, 7.79, 1.24], ["C", 9.36, 1.56, 2.09], ["C", 11.97, 2.08, 3.93], ["C", 6.78, 5.58, 8.84], ["C", 10.44, 9.68, 6.63], ["C", 9.04, 7.42, 7.71], ["C", 2.84, 1.68, 6.62], ["C", 6.22, 0.96, 11.06], ["C", 2.49, 10.72, 7.15], ["C", 5.58, 2.9, 6.4], ["C", 5.91, 6.83, 11.26], ["C", 3.48, 0.26, 0.02], ["C", 0.75, 4.47, 5.77], ["C", 11.48, 2.65, 11.95], ["C", 7.39, 9.45, 10.28], ["C", 7.55, 5.22, 6.0], ["C", 9.35, 7.25, 4.29], ["C", 10.24, 10.32, 10.56], ["C", 1.31, 1.67, 1.5], ["C", 7.86, 8.26, 7.71], ["C", 11.98, 2.12, 7.65], ["Si", 7.91, 11.09, 4.62], ["Si", 11.52, 0.32, 7.97], ["Si", 10.38, 12.03, 1.77], ["Si", 1.86, 8.1, 4.92], ["Si", 5.23, 8.98, 8.82], ["Si", 3.81, 6.13, 7.13], ["Si", 4.21, 3.72, 0.32], ["Si", 9.31, 6.65, 11.84], ["Si", 1.68, 1.23, 10.53], ["Si", 3.15, 8.25, 10.0], ["Si", 5.41, 12.01, 5.91], ["Si", 4.48, 7.27, 2.26], ["Si", 0.09, 4.9, 2.13], ["Si", 0.75, 10.15, 4.49], ["Si", 7.58, 0.79, 7.79], ["Si", 5.71, 9.21, 2.92], ["Si", 1.96, 10.05, 8.83], ["Si", 7.05, 10.01, 1.14], ["Si", 4.65, 9.81, 5.33], ["Si", 8.6, 3.65, 5.35], ["Si", 0.05, 4.79, 10.12], ["Si", 3.63, 4.54, 4.05], ["Si", 9.48, 4.28, 8.14], ["Si", 8.9, 4.19, 10.74], ["Si", 3.6, 9.03, 0.67], ["Si", 6.02, 2.28, 3.16], ["Si", 7.83, 0.05, 11.63], ["Si", 8.85, 2.28, 9.38], ["Si", 11.03, 8.51, 10.63], ["Si", 6.51, 8.46, 4.99], ["Si", 11.17, 10.37, 0.13], ["Si", 7.86, 4.7, 0.71], ["Si", 1.0, 6.2, 11.95], ["Si", 11.87, 12.07, 5.52], ["Si", 10.23, 10.53, 3.99], ["Si", 4.3, 10.99, 7.75], ["Si", 0.39, 9.8, 2.18], ["Si", 6.41, 2.3, 9.74], ["Si", 1.96, 3.19, 9.1], ["Si", 10.95, 7.98, 7.15], ["Si", 2.72, 5.08, 1.87], ["Si", 3.88, 4.23, 10.18], ["Ti", 3.2, 9.7, 3.32], ["Ti", 9.52, 12.1, 9.61], ["Ti", 6.49, 6.77, 7.03], ["Ti", 6.48, 2.32, 0.55], ["Ti", 4.12, 6.95, 4.74], ["Ti", 0.62, 8.01, 9.01], ["Ti", 11.36, 7.96, 4.24], ["Ti", 3.18, 11.02, 10.69], ["Ti", 9.64, 6.18, 2.5], ["Ti", 2.13, 0.5, 8.19], ["Ti", 1.28, 5.73, 4.13], ["Ti", 4.83, 1.52, 7.7], ["Ti", 5.39, 11.73, 0.33], ["Ti", 10.05, 1.03, 4.13], ["Ti", 5.62, 8.86, 11.27], ["Ti", 6.32, 4.83, 10.89], ["Ti", 2.59, 11.87, 5.43], ["Ti", 1.64, 2.96, 3.19], ["Ti", 3.22, 8.64, 7.18], ["Ti", 10.19, 6.41, 9.24], ["Ti", 2.32, 11.17, 1.15], ["Ti", 11.6, 2.24, 9.81], ["Ti", 1.44, 3.27, 0.13], ["Ti", 9.69, 5.96, 6.07], ["Ti", 11.07, 3.88, 4.39], ["Ti", 11.94, 4.21, 7.62], ["Ti", 8.86, 8.68, 5.81], ["Ti", 5.55, 4.81, 2.23], ["Ti", 0.09, 0.67, 0.17], ["Ti", 1.26, 8.85, 11.67], ["Ti", 6.99, 7.12, 1.0], ["Ti", 0.32, 10.1, 7.01], ["Ti", 6.82, 10.01, 7.07], ["Ti", 8.84, 9.16, 11.79], ["Ti", 9.6, 1.88, 11.9], ["Ti", 4.16, 1.56, 10.67], ["Ti", 9.27, 9.46, 8.74], ["Ti", 3.57, 1.5, 1.66], ["Ti", 2.69, 4.01, 6.42], ["Ti", 8.44, 3.47, 2.82], ["Ti", 4.92, 11.92, 3.51], ["Ti", 8.52, 8.85, 2.96], ["Ti", 11.25, 7.88, 1.08], ["Ti", 5.99, 4.25, 5.04], ["Ti", 9.89, 2.08, 7.03], ["Ti", 3.9, 6.43, 12.02], ["Ti", 11.32, 2.43, 1.96], ["Ti", 7.46, 6.35, 4.21], ["Ti", 10.8, 4.62, 0.1], ["Ti", 1.84, 7.61, 2.1], ["Ti", 0.79, 0.32, 3.12], ["Ti", 0.86, 2.16, 5.87], ["Ti", 7.65, 0.21, 2.29], ["Ti", 7.05, 3.81, 7.6], ["Ti", 7.17, 1.52, 5.35], ["Ti", 9.53, 11.46, 6.6], ["Ti", 0.93, 6.6, 6.71], ["Ti", 7.51, 7.4, 9.77], ["Ti", 0.04, 11.07, 9.95], ["Ti", 6.27, 11.43, 9.61], ["Ti", 4.1, 2.13, 5.02], ["Ti", 2.25, 5.89, 9.27], ["Ti", 4.92, 6.51, 9.38]]}, "notes_on_the_results": {"doubts": ["Up to 12 of a cell's light atoms ended within 1.6 Å of another, and so are bonded to each other."]}, "run_times": ["melting and quenching, on the learned potential PET-MAD-XS, 3 runs (140 atoms): 694 to 784 s each on 4 vCPUs (Intel Xeon).", "relaxations with the learned potential PET-MAD, and not DFT, 3 runs (140 atoms): 17 to 25 s each on 4 vCPUs (Intel Xeon).", "PBEsol relaxation, in VASP, 7 runs (140 atoms): 621 to 3,205 s each on 32 vCPUs (AMD EPYC, Intel Xeon).", "r²SCAN single point with optical matrix elements, in VASP, 3 runs (140 atoms): 1,052 to 1,381 s each on 32 vCPUs (AMD EPYC, Intel Xeon).", "PBEsol single point with optical matrix elements, in VASP, 3 runs (140 atoms): 668 to 1,084 s each on 32 vCPUs (AMD EPYC, Intel Xeon).", "LDA single point with optical matrix elements, in VASP, 3 runs (140 atoms): 571 to 822 s each on 32 vCPUs (AMD EPYC)."]}